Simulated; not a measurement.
{"formula": "Hf3Te2", "space_group": "I4/mmm", "property": "Raman spectrum", "method": {"name": "harmonic modes at Γ, from force constants by displacements in r²SCAN+rVV10", "program": "The DFT code, with our own scripts for the modes and their symmetries", "known_error": "In our tests on 8 metals, half of 23 measured Raman lines were met within 2.1%, but three were 13 to 15% off."}, "notes": ["The lines' areas aren't calculated.", "The k-points can move a metal's low modes far: in our tests a denser mesh raised one by half in one metal, and made a large imaginary one real in another.", "The values leave out spin–orbit coupling."], "caution": "Some of these results are doubtful; see the notes after them.", "values": {"lines_allowed_by_symmetry": 4, "strongest_line_cm-1": null, "strongest_line_percent_of_area": null, "strongest_line_efficiency_1e-9_per_cm_per_sr": null, "total_efficiency_1e-9_per_cm_per_sr": null, "lines": [{"frequency_cm-1": 60, "symmetry": "Eg", "kinetic_energy_and_motion": "Te 54%, Hf 46%"}, {"frequency_cm-1": 93, "symmetry": "A1g", "kinetic_energy_and_motion": "Hf 65%, Te 35%"}, {"frequency_cm-1": 156, "symmetry": "A1g", "kinetic_energy_and_motion": "Te 65%, Hf 35%; stretches Hf–Te"}, {"frequency_cm-1": 161, "symmetry": "Eg", "kinetic_energy_and_motion": "Hf 54%, Te 46%; stretches Hf–Te"}], "optical_modes_by_where_symmetry_allows_them": {"Raman": "2A1g + 2Eg", "infrared": "2A2u + 2Eu"}}, "structure": {"cell": {"a": 3.683, "c": 18.253}, "sites": [["Hf", "2a", 0, 0, 0], ["Hf", "4e", 0, 0, 0.4064], ["Te", "4e", 0, 0, 0.1657]], "relaxed_in": "r²SCAN+rVV10", "starting_structure": "a calculated one from the Materials Project"}, "ground_state": {"method": "r²SCAN+rVV10", "program": "dft", "energy_above_hull_meV_per_atom": 0, "magnetic_order": "none"}, "notes_on_the_results": {"notes": ["In r²SCAN+rVV10 the crystal has no gap, so any laser would be in resonance.", "A separate calculation of its harmonic spectrum, by frozen waves, found no imaginary mode at its own wavevectors."]}, "run_times": {"this_property": ["r²SCAN+rVV10 finite-difference Γ-point phonons with their ground state (5 atoms, 800 k-points): 66 s on 16 vCPUs (AMD EPYC)."]}}